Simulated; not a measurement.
{"material": "amorphous SiO₂/largely crystalline HfO₂ with an oxide layer of 75% Al and 25% Zr", "family": "dipole layers between amorphous silica and largely crystalline hafnia", "design": {"dopant": "Al", "codopant": "Zr", "share": 25}, "added_cations_1e14_per_cm2": {"Al": 5.44, "Zr": 1.81}, "method": "Learned potentials made this structure. NEP89 quenched the two films, and PET-MAD relaxed them, and then, with every mass set to 25 u, melted the middle of the stack at 5000 K, held it at 3200 K for 4.5 ps, cooled it to 1400 K in 9 ps and then to 100 K, and relaxed it. r²SCAN at 500 eV (PAW, Γ point, dipole correction) then relaxed it for up to 12 steps, towards 0.12 eV/Å. Atoms tagged 0 stayed where the potentials put them, and those tagged 2 moved as one body. The undoped stacks' and crystalline oxides' values were calculated beforehand in the DFT code, with the same PAW files. A threshold shift is the vacuum step of a blank, which is the same stack with a layer of HfO₂, less this stack's.", "check_against_measurements": "This method missed its check: for six elements, differences between mean shifts were 0.32 V off, where 0.25 was allowed and predicting no change gives 0.44. That supports a large change's direction, and not its size. The other quantities are unchecked. Measured with Al alone, in other stacks: +40 mV for each 10¹⁴/cm² (Suarez-Segovia et al., IEEE Electron Device Letters), and +0.12 V for 0.56 nm of its oxide (Zheng et al., IEEE Transactions on Electron Devices, 2022). No measured shift was compared for Zr.", "limits": "There is no silicon channel, gate metal or fixed charge, and the layer was put at the interface by hand. The potentials have no explicit long-range electrostatics. PET-MAD's energies favour large dipoles more than r²SCAN's do, so it probably exaggerates differences between layers. The slab's free faces can set its gap. The melt's height is fixed by an assumed volume for each oxide, which the added thickness mostly repeats.", "note": "This is one small glass. Its step scatters from glass to glass by 0.6 to 1.2 V, depending on the layer, so only the mean of many is a prediction. A state's shares are as the DFT code divides it among the atoms, and another division would give other shares.", "zero_of_the_shifts": "The blank only adds HfO₂ to HfO₂, which should shift nothing, yet its vacuum step lies 0.26 ± 0.05 V from that of the stack with no layer, for an unknown cause. So the zero of these shifts is unsure by about that much, and those from the blank were mostly more negative than the measured ones.", "threshold_shift_of_all_cells_V": {"mean": 0.137, "standard_error": 0.077, "cells": 126, "mean_from_the_stack_with_no_layer": 0.397}, "r2SCAN": {"vacuum_step_hafnia_less_silica_eV": -1.353, "slab_gap_eV": 4.339, "highest_filled_state_shares": {"Si": 0.0, "O": 0.94, "Hf": 0.05, "Al": 0.0, "Zr": 0.0}, "lowest_empty_state_shares": {"Si": 0.0, "O": 0.37, "Hf": 0.16, "Al": 0.04, "Zr": 0.43}, "threshold_shift_V": -0.488, "largest_force_left_eV_per_angstrom": 0.086, "dopants": {"Al": {"effective_coordination_number": 4.27, "oxygen_bond_angstrom": 1.817, "share_of_its_oxygens_on_Si": 0.38, "share_of_its_oxygens_on_Hf": 0.67}, "Zr": {"effective_coordination_number": 4.59, "oxygen_bond_angstrom": 2.048, "share_of_its_oxygens_on_Si": 0.3, "share_of_its_oxygens_on_Hf": 0.6}}, "Si_O_Si_bridges": 41, "oxygens_on_one_Si": 14, "O_O_bonds": 0}, "structure_from_the_learned_potentials": {"cell_angstrom": [10.5, 10.5, 29.0], "elements": "Si O O O O Si Si O O O Si O Si O O Si Si O Si Si O O O O O O O Si O O Si O O O O O O O Si O Si Si O O Si O Si O O O O Si O O O O Si O O O Si O O Si O O Si O O Si Si Si O O O O Hf O O Hf Hf O O O O O Hf O O O O O Hf O O O Hf O O O O O O Hf O O Hf Hf Hf O O O O O Hf O O Hf Hf Hf O O Hf O O Hf O O O O Hf Hf O O Hf O Hf O Hf Hf O Hf Hf O Al Al O O O O O Al Al Al O O Zr O O O Al O Zr O O", "tags": "111110100100100011010101010011010011110010011010100100100001111001011011112111211211121112121122212211112122121221111112222221212122112222122222111111111111111111111", "positions_angstrom": [[5.786, 3.733, 14.825], [0.359, 8.915, 11.848], [2.604, 8.305, 10.383], [5.939, 7.643, 14.489], [9.374, 3.377, 10.754], [1.683, 9.349, 6.046], [9.23, 6.772, 9.767], [3.358, 4.165, 8.642], [4.925, 0.256, 5.803], [8.65, 8.024, 10.628], [9.61, 0.079, 6.23], [5.833, 0.377, 8.27], [3.477, 1.351, 11.646], [0.012, 7.313, 8.922], [5.95, 8.423, 5.474], [5.747, 9.278, 8.54], [8.214, 2.449, 10.114], [3.513, 5.018, 12.645], [7.364, 8.308, 6.318], [6.198, 2.293, 12.18], [2.105, 6.207, 7.889], [0.771, 4.369, 12.535], [8.967, 1.576, 6.052], [5.631, 3.342, 13.263], [4.511, 8.769, 7.595], [5.297, 8.814, 9.99], [7.072, 8.589, 7.901], [4.584, 9.181, 6.001], [7.443, 1.572, 12.931], [2.67, 10.388, 11.847], [1.116, 0.447, 8.351], [5.097, 1.19, 11.754], [8.209, 4.13, 6.742], [3.106, 8.949, 5.323], [1.106, 8.274, 15.673], [1.84, 6.816, 12.899], [8.539, 0.937, 10.597], [3.601, 9.163, 14.17], [8.014, 2.541, 6.974], [8.266, 6.064, 8.643], [9.302, 8.446, 12.063], [0.682, 6.831, 7.518], [0.907, 7.991, 6.439], [8.382, 9.774, 12.493], [4.671, 9.594, 15.334], [1.533, 2.036, 8.336], [8.668, 0.842, 12.18], [8.243, 2.182, 8.546], [1.799, 5.366, 10.526], [2.145, 10.183, 7.358], [6.48, 2.259, 6.566], [1.648, 9.44, 10.994], [10.131, 0.107, 7.788], [10.202, 5.732, 6.862], [7.259, 3.479, 15.357], [7.892, 6.78, 6.149], [8.597, 5.654, 7.093], [3.987, 2.076, 7.376], [8.492, 9.428, 5.91], [9.667, 5.833, 11.004], [2.023, 5.338, 12.148], [4.018, 6.385, 9.599], [6.797, 2.932, 10.786], [5.31, 1.259, 7.007], [0.48, 10.253, 5.352], [3.275, 2.011, 10.158], [3.064, 2.584, 8.574], [1.091, 10.394, 9.84], [4.629, 7.477, 11.945], [2.675, 5.5, 9.209], [4.143, 7.744, 10.454], [9.754, 4.48, 11.898], [9.998, 2.913, 19.082], [4.687, 3.071, 15.863], [1.986, 9.208, 21.864], [1.405, 8.283, 18.907], [5.548, 1.393, 19.547], [5.038, 5.691, 17.597], [8.984, 9.208, 21.862], [0.424, 2.725, 17.272], [2.238, 6.57, 19.592], [3.736, 8.882, 23.676], [3.966, 7.724, 19.319], [1.065, 0.629, 17.474], [9.845, 4.652, 17.308], [1.982, 1.236, 21.662], [0.161, 6.915, 17.125], [0.408, 5.418, 20.012], [7.259, 10.336, 19.998], [5.485, 3.956, 21.862], [3.76, 5.255, 20.032], [8.986, 3.96, 21.865], [5.465, 6.276, 19.54], [7.154, 2.514, 19.472], [3.735, 1.189, 23.616], [0.234, 6.441, 23.627], [3.737, 10.321, 22.146], [7.854, 5.984, 16.035], [7.235, 6.44, 23.622], [1.986, 3.96, 21.86], [9.326, 10.324, 15.108], [6.077, 10.205, 14.8], [3.78, 10.311, 19.748], [3.459, 4.878, 16.558], [0.238, 3.63, 23.675], [7.529, 8.572, 16.449], [5.485, 7.736, 23.252], [0.234, 10.323, 22.146], [8.219, 9.019, 18.276], [7.234, 3.63, 23.677], [8.661, 0.419, 17.897], [0.234, 8.884, 23.675], [8.983, 1.236, 21.665], [4.322, 2.437, 18.432], [4.213, 6.686, 13.639], [9.991, 8.85, 17.325], [0.057, 5.988, 15.274], [9.145, 5.018, 19.221], [6.221, 6.928, 16.35], [8.984, 7.736, 23.253], [8.986, 6.487, 21.668], [3.736, 6.44, 23.624], [5.484, 2.484, 23.252], [5.483, 1.235, 21.666], [0.235, 1.19, 23.618], [8.956, 4.567, 15.199], [7.233, 8.881, 23.676], [2.148, 3.421, 16.849], [5.483, 6.483, 21.668], [4.626, 8.599, 16.652], [8.985, 2.485, 23.251], [1.984, 7.737, 23.256], [6.336, 7.958, 18.586], [7.224, 5.291, 19.95], [0.236, 5.075, 22.153], [5.486, 9.206, 21.86], [3.736, 5.074, 22.151], [7.236, 1.189, 23.623], [8.769, 1.376, 19.58], [7.236, 5.072, 22.15], [1.984, 6.487, 21.671], [1.985, 2.485, 23.248], [7.236, 10.323, 22.149], [3.735, 3.631, 23.676], [1.329, 6.954, 14.56], [2.798, 0.379, 14.115], [8.821, 4.491, 13.203], [10.016, 2.666, 15.476], [0.028, 0.045, 20.058], [1.219, 0.415, 14.845], [3.807, 0.506, 15.727], [10.223, 1.24, 14.447], [4.543, 1.611, 16.907], [0.352, 9.846, 16.11], [2.862, 6.221, 15.194], [5.478, 0.242, 17.835], [7.733, 9.095, 14.514], [3.037, 1.844, 13.131], [1.967, 5.981, 17.674], [8.972, 7.682, 13.438], [4.821, 9.087, 18.438], [5.207, 5.29, 15.004], [1.71, 10.185, 19.175], [9.098, 6.917, 18.511], [10.04, 1.383, 12.761]]}, "structure_after_r2SCAN": {"cell_angstrom": [10.5, 10.5, 29.0], "elements": "Si O O O O Si Si O O O Si O Si O O Si Si O Si Si O O O O O O O Si O O Si O O O O O O O Si O Si Si O O Si O Si O O O O Si O O O O Si O O O Si O O Si O O Si O O Si Si Si O O O O Hf O O Hf Hf O O O O O Hf O O O O O Hf O O O Hf O O O O O O Hf O O Hf Hf Hf O O O O O Hf O O Hf Hf Hf O O Hf O O Hf O O O O Hf Hf O O Hf O Hf O Hf Hf O Hf Hf O Al Al O O O O O Al Al Al O O Zr O O O Al O Zr O O", "tags": "111110100100100011010101010011010011110010011010100100100001111001011011112111211211121112121122212211112122121221111112222221212122112222122222111111111111111111111", "positions_angstrom": [[5.814, 3.466, 14.805], [0.352, 8.826, 11.806], [2.627, 8.284, 10.37], [6.017, 7.337, 14.436], [9.398, 3.251, 10.751], [1.683, 9.349, 6.046], [9.247, 6.713, 9.768], [3.358, 4.165, 8.642], [4.925, 0.256, 5.803], [8.635, 7.935, 10.632], [9.61, 0.079, 6.23], [5.833, 0.377, 8.27], [3.462, 1.289, 11.654], [0.012, 7.313, 8.922], [5.95, 8.423, 5.474], [5.747, 9.278, 8.54], [8.219, 2.353, 10.118], [3.524, 4.91, 12.534], [7.364, 8.308, 6.318], [6.183, 2.149, 12.136], [2.105, 6.207, 7.889], [0.805, 4.222, 12.456], [8.967, 1.576, 6.052], [5.606, 3.176, 13.227], [4.511, 8.769, 7.595], [5.306, 8.795, 9.99], [7.072, 8.589, 7.901], [4.584, 9.181, 6.001], [7.4, 1.406, 12.898], [2.631, 10.311, 11.901], [1.116, 0.447, 8.351], [5.076, 1.061, 11.683], [8.209, 4.13, 6.742], [3.106, 8.949, 5.323], [1.197, 8.0, 15.707], [1.803, 6.681, 12.885], [8.514, 0.824, 10.577], [3.627, 8.874, 14.128], [8.014, 2.541, 6.974], [8.266, 6.064, 8.643], [9.309, 8.331, 12.057], [0.682, 6.831, 7.518], [0.907, 7.991, 6.439], [8.358, 9.626, 12.494], [4.653, 9.319, 15.33], [1.533, 2.036, 8.336], [8.633, 0.687, 12.162], [8.243, 2.182, 8.546], [1.762, 5.363, 10.489], [2.145, 10.183, 7.358], [6.48, 2.259, 6.566], [1.635, 9.383, 10.977], [10.131, 0.107, 7.788], [10.202, 5.732, 6.862], [7.302, 3.196, 15.283], [7.892, 6.78, 6.149], [8.597, 5.654, 7.093], [3.987, 2.076, 7.376], [8.492, 9.428, 5.91], [9.662, 5.726, 10.978], [2.02, 5.241, 12.098], [4.03, 6.366, 9.584], [6.8, 2.831, 10.779], [5.31, 1.259, 7.007], [0.48, 10.253, 5.352], [3.246, 1.985, 10.176], [3.064, 2.584, 8.574], [1.119, 10.38, 9.84], [4.632, 7.395, 11.935], [2.675, 5.5, 9.209], [4.164, 7.713, 10.452], [9.772, 4.368, 11.876], [9.999, 2.529, 19.037], [4.754, 2.756, 15.849], [2.009, 8.685, 21.81], [1.419, 7.818, 18.822], [5.568, 0.96, 19.508], [5.049, 5.313, 17.539], [9.007, 8.685, 21.808], [0.474, 2.411, 17.243], [2.287, 6.11, 19.557], [3.759, 8.358, 23.622], [3.992, 7.285, 19.302], [1.085, 0.283, 17.428], [9.908, 4.317, 17.277], [2.004, 0.712, 21.608], [0.241, 6.648, 17.153], [0.456, 4.971, 19.96], [7.293, 9.852, 19.942], [5.508, 3.433, 21.808], [3.794, 4.794, 19.979], [9.008, 3.437, 21.812], [5.489, 5.835, 19.479], [7.168, 2.063, 19.509], [3.757, 0.666, 23.563], [0.257, 5.918, 23.573], [3.759, 9.798, 22.092], [7.866, 5.638, 16.087], [7.258, 5.917, 23.568], [2.009, 3.436, 21.807], [9.352, 10.065, 15.11], [6.064, 9.922, 14.805], [3.776, 9.838, 19.674], [3.474, 4.562, 16.469], [0.26, 3.107, 23.622], [7.541, 8.248, 16.415], [5.507, 7.212, 23.198], [0.257, 9.8, 22.093], [8.226, 8.642, 18.258], [7.256, 3.107, 23.624], [8.643, 0.056, 17.864], [0.257, 8.36, 23.622], [9.005, 0.713, 21.612], [4.352, 2.052, 18.444], [4.249, 6.522, 13.6], [10.01, 8.548, 17.292], [0.078, 5.748, 15.277], [9.177, 4.67, 19.174], [6.235, 6.594, 16.314], [9.007, 7.213, 23.199], [9.009, 5.964, 21.614], [3.759, 5.916, 23.57], [5.507, 1.961, 23.198], [5.505, 0.712, 21.612], [0.257, 0.666, 23.565], [9.007, 4.286, 15.204], [7.256, 8.358, 23.623], [2.213, 3.052, 16.802], [5.505, 5.96, 21.615], [4.604, 8.258, 16.6], [9.008, 1.961, 23.198], [2.007, 7.214, 23.202], [6.338, 7.546, 18.518], [7.247, 4.85, 19.886], [0.258, 4.552, 22.099], [5.509, 8.683, 21.806], [3.759, 4.55, 22.097], [7.258, 0.665, 23.569], [8.81, 0.977, 19.542], [7.258, 4.548, 22.096], [2.006, 5.964, 21.617], [2.008, 1.961, 23.194], [7.259, 9.799, 22.095], [3.758, 3.107, 23.622], [1.356, 6.701, 14.564], [2.813, 0.128, 14.013], [8.871, 4.349, 13.201], [10.072, 2.383, 15.453], [0.041, -0.442, 19.999], [1.237, 0.104, 14.761], [3.785, 0.218, 15.691], [10.247, 0.96, 14.42], [4.538, 1.297, 16.882], [0.378, 9.552, 16.073], [2.886, 5.937, 15.12], [5.473, -0.139, 17.78], [7.733, 8.848, 14.525], [3.083, 1.709, 13.179], [2.034, 5.587, 17.624], [9.021, 7.529, 13.415], [4.816, 8.68, 18.405], [5.219, 5.015, 14.986], [1.705, 9.745, 19.08], [9.15, 6.588, 18.511], [10.01, 1.2, 12.755]]}, "run_times": ["melt and quench of 2 cells with the learned potential PET-MAD, 64 runs (165 atoms): 2,112 to 6,407 s each on 4 vCPUs (AMD EPYC, Intel Xeon).", "r²SCAN relaxation, 128 runs (165 atoms): 99 to 1,020 s each on 16 vCPUs (AMD EPYC, Intel Xeon).", "HSE06 single point, 3 runs (165 atoms): 383 to 416 s each on 16 vCPUs (AMD EPYC)."]}